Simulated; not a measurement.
{"formula": "GeSeS", "space_group": "Pmm2", "property": "Bader charges", "method": {"name": "r²SCAN+rVV10, with Bader's analysis of the density", "program": "our DFT code", "known_error": "In our tests on over 100 crystals, our DFT code's and VASP's mean charges of an element differed by 0.01 e in the median, and by about 0.3 e at most, in perchlorates, where our DFT code's match a calculation with all the electrons."}, "notes": ["A Bader charge is not an oxidation state: in a salt it's usually smaller, and in an alloy it also counts how the atoms share the space.", "Our own script averages the atoms' charges, and gives any maximum of the density on a bond between two like atoms of a non-metal or metalloid to those atoms."], "caution": "The crystal's structure or ground state is in some doubt; see the notes after the results.", "values": {"mean_charges_e": {"Ge": 1.21, "Se": -0.5, "S": -0.71}, "mean_basin_volumes_Å3": {"Ge": 14.2, "Se": 30.3, "S": 28.4}}, "structure": {"cell": {"a": 3.516, "b": 3.622, "c": 5.722}, "sites": [["Ge", "1a", 0, 0, 0], ["Se", "1b", 0, 0.5, 0.265], ["S", "1c", 0.5, 0, 0.7539]], "relaxed_in": "r²SCAN+rVV10", "starting_structure": "a calculated one from the Alexandria database"}, "ground_state": {"method": "r²SCAN+rVV10", "program": "our DFT code", "energy_above_hull_meV_per_atom": 50, "magnetic_order": "none"}, "notes_on_the_results": {"notes": ["The remaining notes are on the crystal's structure and ground state.", "The crystal's relaxation began in space group P1 with 3 atoms in the primitive cell, and ended within 0.03 Å of the higher symmetry of space group Pmm2.", "In r²SCAN+rVV10, a gap as narrow as this crystal's is often half the real one, or less."]}, "run_times": {"this_property": ["Our DFT code, r²SCAN+rVV10 single point with Bader charges (3 atoms, 480 k-points): 13 s on 4 vCPUs (AMD EPYC)."]}}